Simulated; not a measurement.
{"formula": "AlAs", "space_group": "F-43m", "property": "the electronic and static permittivities, Born charges and optical vibrations at Γ", "method": {"name": "the dielectric response, starting from the crystal as relaxed in PBE0", "program": "our DFT code", "run_in": "PBE0", "by_quantity": ["birefringence: PBE0, of the electrons alone, at long wavelengths; in size", "refractive index: PBE0, of the electrons alone, at long wavelengths"], "in_general": "Perturbation theory gives the electronic permittivity and, except in most magnets, the Born charges. Where it can't take the ground state's functional, another stands in. Harmonic vibrations give the ions' part. Against measurements, r²SCAN's electronic permittivity was typically 5% off (HSE06's 2%), at worst 31% high or 66% low, and the top frequency 3%. Across 120 crystals, r²SCAN's static permittivity was typically 4% off below 20, and 21% above. Our DFT code gives the electrons' response and force constants. A repeat uses VASP. Our own scripts take slopes where runs give only forces or Berry phases, impose symmetry and sum rules, find the modes, and apply Gonze and Lee's formulas.", "caveats": ["Our DFT code calculated the response to a field and the vibrations at Γ by perturbation theory in PBE0, for the relaxed crystal. The field's k-mesh was a little too coarse. So the response is corrected by two thirds of the change that r²SCAN shows from that mesh to a converged one, since HSE06's electronic permittivity changed by about that share in our tests."]}, "values": {"electronic_permittivity": 8.03, "static_permittivity": 10.0, "refractive_index": 2.833, "birefringence": 0, "lowest_optical_vibration_at_Γ_in_cm⁻¹": 362, "highest_vibration_at_Γ_without_the_longitudinal_shift_in_cm⁻¹": 362, "highest_vibration_at_Γ_with_the_longitudinal_shift_in_cm⁻¹": 404}, "structure": {"cell": {"a": 5.681}, "sites": [["Al", "4a", 0, 0, 0], ["As", "4c", 0.25, 0.25, 0.25]], "relaxed_in": "PBE0", "starting_structure": "a measured one from the Crystallography Open Database"}, "notes_on_the_results": {"notes": ["Our DFT code calculated the response to a field and the vibrations at Γ by perturbation theory in PBE0, for the relaxed crystal. The field's k-mesh was a little too coarse. So the response is corrected by two thirds of the change that r²SCAN shows from that mesh to a converged one, since HSE06's electronic permittivity changed by about that share in our tests. Uncorrected, its mean is 7.90.", "Electronic permittivity ε∞, with the ions held: 8.03. Well below the gap and above the vibrations, the mean gives a refractive index of 2.833.", "Born charges in e, as means over directions: Al +2.17, As −2.17.", "Static permittivity, with the ions free and the cell held: 9.97. The ions' part comes from the vibration at 362 cm⁻¹, whose kinetic energy is 74% Al and 26% As.", "Optical vibrations at Γ, without the longitudinal shift, in cm⁻¹: 362* (×3). Those marked * are infrared-active. With the field that a long polar wave brings, the highest frequency in any direction is 404 cm⁻¹."]}, "run_times": {"this_calculation": ["Our DFT code, PBE0 DFPT Γ-point phonons with their ground state (2 atoms, 7×7×7 k-mesh): 25 s on 16 vCPUs (Intel Xeon).", "Our DFT code, PBE0 single point (2 atoms, 5×5×5 k-mesh): 5 s on 16 vCPUs (Intel Xeon).", "Our DFT code, PBE0 DFPT permittivity and Born charges with their ground state, 2 runs (2 atoms): 9 s (5×5×5 k-mesh) and 19 s (7×7×7 k-mesh) on 16 vCPUs (Intel Xeon).", "Our DFT code, r²SCAN DFPT permittivity and Born charges with their ground state, 2 runs (2 atoms, 7×7×7 k-mesh): 4 s and 13 s (8×8×8 k-mesh for the field's response in a reduced basis) on 4 vCPUs (Intel Xeon).", "Together these used 17 vCPU-minutes."]}}